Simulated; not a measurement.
{"formula": "CaMoO4", "space_group": "I4_1/a", "property": "the elastic constants, and the bulk, shear and Young's moduli", "method": {"name": "small strains, starting from the crystal as relaxed in LDA", "program": "our DFT code", "run_in": "LDA", "as_run": ["Our DFT code strained the relaxed crystal, in LDA."], "in_general": "The cell is strained slightly along each independent direction, its atoms are relaxed, and the elastic constants are read from the stresses, in the ground state's own method and magnetic order. The moduli are Hill's means for a dense polycrystal at 0 K. They say how a perfect crystal gives at first, and nothing of when it yields or breaks. Our DFT code, VASP or ABINIT gives the forces and stresses, and our own scripts fit the constants to them. Outside our DFT code they also relax the atoms, and they correct VASP's stress for its cutoff."}, "notes": ["Our DFT code strained the relaxed crystal, in LDA."], "structure": {"origin_choice": 2, "cell": {"a": 5.134, "c": 11.066}, "sites": [["Ca", "4a", 0, 0.25, 0.125], ["Mo", "4b", 0, 0.25, 0.625], ["O", "16f", 0.1579, 0.0075, 0.7121]], "relaxed_in": "LDA", "starting_structure": "a measured one from the Crystallography Open Database"}, "values": {"bulk_modulus_in_GPa": 95, "shear_modulus_in_GPa": 38, "Young's_modulus_in_GPa": 101}, "notes_on_the_results": {"notes": ["Elastic constants in GPa (atoms relaxed under strains of about 1%, x along a and y in the plane of a and b): C₁₁ = 166, C₁₂ = 81.2, C₁₃ = 55.6, C₃₃ = 145, C₄₄ = 35.7, C₆₆ = 41.7, C₁₆ = −23.2.", "A polycrystal, by Hill's mean: bulk modulus 94.9 GPa, shear modulus 38.1 GPa, Young's modulus 101 GPa, Poisson's ratio 0.32."]}, "run_times": {"this_calculation": ["Our DFT code, LDA relaxation in a fixed cell for the elastic constants, 3 runs (12 atoms, 128 k-points): from 8 s (2 steps) to 31 s (6 steps) on 4 vCPUs (Intel Xeon), summing to 65 s.", "Our DFT code, LDA relaxation in a fixed cell for the elastic constants, 2 runs (12 atoms, 128 k-points): 11 s (6 steps) and 53 s (5 steps) on 16 vCPUs (Intel Xeon).", "Together these used 21 vCPU-minutes."]}}